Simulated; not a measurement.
{"formula": "ScRhAu2", "space_group": "P4/mmm", "property": "Bader charges", "method": {"name": "r²SCAN, with Bader's analysis of the density", "program": "our DFT code", "known_error": "In our tests on over 100 crystals, our DFT code's and VASP's mean charges of an element differed by 0.01 e in the median, and by about 0.3 e at most, in perchlorates, where our DFT code's match a calculation with all the electrons."}, "notes": ["A Bader charge is not an oxidation state: in a salt it's usually smaller, and in an alloy it also counts how the atoms share the space.", "Our own script averages the atoms' charges, and gives any maximum of the density on a bond between two like atoms of a non-metal or metalloid to those atoms.", "Electrons between the atoms, as in an electride, count as an atom's unless the density has a maximum there.", "The values leave out spin–orbit coupling."], "values": {"mean_charges_e": {"Sc": 1.69, "Rh": -0.47, "Au": -0.61}, "mean_basin_volumes_Å3": {"Sc": 9.8, "Rh": 17.8, "Au": 19.3}}, "structure": {"cell": {"a": 3.958, "c": 4.225}, "sites": [["Sc", "1a", 0, 0, 0], ["Rh", "1c", 0.5, 0.5, 0], ["Au", "2e", 0, 0.5, 0.5]], "relaxed_in": "r²SCAN", "starting_structure": "a calculated one from the Open Quantum Materials Database"}, "ground_state": {"method": "r²SCAN", "program": "our DFT code", "energy_above_hull_meV_per_atom": 0, "magnetic_order": "none"}, "run_times": {"this_property": ["Our DFT code, r²SCAN single point with Bader charges (4 atoms, 3,136 k-points): 17 s on 4 vCPUs (AMD EPYC)."]}}